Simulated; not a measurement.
{"formula": "Mn2O2Se", "space_group": "I4/mmm", "property": "orbital make-up of the electronic states", "method": {"name": "r²SCAN, with Löwdin's projections of the states", "program": "our DFT code", "known_error": "In our tests on 61 crystals, our DFT code and VASP agreed within 0.05 eV on a centre and 1 point on a share nine times in ten, but another choice of orbitals often changes a share by 10 to 60% of itself, and typically moves a centre by 0.1 eV, or by 0.3 for an early metal's d and 0.7 for a metal's p."}, "notes": ["Our DFT code projects the states on free atoms' orbitals, made orthogonal by Löwdin's method, and our own script averages over energy, so counts and shares are approximate.", "A shell's centre is the mean energy of the middle 80% of its filled states, over all its element's atoms, and its marks are the means around their 10% and 90% points. Its count includes its share of the bonds, so a formally empty shell has one too.", "What a shell has below the lowest energy that is counted, as in the 2s bands of N, O and F, is left out, so its count can be short.", "Energies are from the Fermi level, and states are counted down to −12 eV. A shell may have gaps between its marks, so its centre is a mean and needn't be a level. Weight in a distant band can pull a mark far out, and the centre too.", "Densities of states are of both spins, and are converged to about 5%, except beside narrow peaks and in dips. Those at the Fermi level are averaged over about 0.1 eV, so beside a steep edge they take in its tail.", "The rest of the states lies in shells that aren't named, such as most elements' outer s, or in no orbital, as between the atoms. Most metals' empty p shells aren't projected on, so their neighbours' counts and shares take in part of that weight.", "These states are calculated without spin–orbit coupling, which would split Se 4p.", "The remaining notes are on the crystal's structure and ground state.", "Without a U, r²SCAN can turn an insulating oxide or halide with moments into a metal.", "r²SCAN can give a metal moments that are too large, or that the real one lacks, and can choose the wrong order.", "r²SCAN's large moments on Mn made several metals' volumes over 5% too large in our tests."], "caution": "The crystal's structure or ground state is in some doubt; see the notes after the results.", "values": {"filled_shells": {"Mn 3d": {"electrons_per_atom": 5.2, "centre_eV": -3.38, "lower_mark_eV": -6.3, "upper_mark_eV": -1.2}, "O 2p": {"electrons_per_atom": 5.2, "centre_eV": -5.36, "lower_mark_eV": -7.3, "upper_mark_eV": -2.2}, "Se 4p": {"electrons_per_atom": 4.2, "centre_eV": -3.18, "lower_mark_eV": -5.5, "upper_mark_eV": -0.9}}, "states_at_the_fermi_level_per_eV_per_atom": 0.23, "mean_states_per_eV_per_atom_in_ranges_from_the_fermi_level": {"−1.5 to 0 eV": 0.39, "−0.3 to 0 eV": 0.27, "0 to 0.3 eV": 0.21, "0 to 1.5 eV": 0.17}, "shares_at_the_fermi_level_percent": {"Mn 3d": 38, "Se 4p": 32, "O 2p": 24, "the rest": 6}, "states_at_the_fermi_level_per_eV_per_atom_of_its_element": {"Mn 3d": 0.22, "O 2p": 0.14, "Se 4p": 0.36}}, "structure": {"cell": {"a": 2.89, "c": 16.137}, "sites": [["Mn", "4e", 0, 0, 0.1692], ["O", "4e", 0, 0, 0.3172], ["Se", "2a", 0, 0, 0]], "relaxed_in": "r²SCAN", "starting_structure": "a calculated one from the Alexandria database"}, "ground_state": {"method": "r²SCAN", "program": "our DFT code", "energy_above_hull_meV_per_atom": 116, "magnetic_order": "antiferromagnetic"}, "notes_on_the_results": {"notes": ["Within 1.5 eV of the Fermi level the density of states, per eV and atom and averaged over about 0.1 eV, is highest (0.67) at −1.05 eV. It stays above half of that from −1.93 to −0.88 eV, which reaches beyond those 1.5 eV. Within 1.5 eV of the Fermi level it is lowest (0.11) at +1.30 eV.", "The remaining notes are on the crystal's structure and ground state.", "The crystal's relaxation began in space group P-3m1 with 5 atoms in the primitive cell, and didn't keep that symmetry, though it ended within 0.03 Å of some that it had lacked.", "The pattern of the opposed spins is in doubt, since the order that was lowest in rougher runs seems to lack a change of structure by which the ground state gained.", "Against the structure on which the magnetic orders were first compared, the lowest one's relaxation strains the crystal by up to 40.3% and shifts atoms by up to 0.95 Å."]}, "run_times": {"this_property": ["Our DFT code, r²SCAN single point with density of states (10 atoms, 9×9×9 k-mesh, 4,624-point k-mesh for the density of states, spin-polarised): 31 s on 16 vCPUs (AMD EPYC)."]}}